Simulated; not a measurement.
{"formula": "Mn3GeS7", "space_group": "P1", "property": "magnetic ordering temperature, exchange couplings and magnons", "method": {"name": "r²SCAN linear response, with a classical Monte Carlo", "program": "The DFT code and UppASD 6.0.2"}, "notes": ["The spins are turned slightly, with all the electrons free to relax, and the energy is mapped on E = −Σ J e·e over pairs of unit vectors, so a positive J favours parallel spins.", "The magnons are from linear spin-wave theory without anisotropy.", "The Curie–Weiss temperature is much rougher than an ordering temperature, and can have the wrong sign where couplings compete.", "A coupling's neighbours are the number of such pairs that an atom of its first site has, on average.", "An element's sites are numbered as they come in the structure.", "The remaining notes are on the crystal's structure and ground state.", "Without a U, the gap in r²SCAN+rVV10 of a compound with moments on an open d shell can be several times too narrow.", "r²SCAN+rVV10 can choose the wrong magnetic order, or give one to a crystal that really has none."], "values": {"neel_temperature_K": 89, "mean_field_temperature_K": 238, "curie_weiss_temperature_K": -154, "model_keeps_the_order": true, "magnon_bandwidth_meV": 40, "fastest_magnon_speed_km_per_s": 8.4, "slowest_magnon_speed_km_per_s": 4.1, "mean_spins_with_what_they_induce_μB": {"Mn1": 3.83, "Mn2": 2.94, "Mn3": 3.86}, "chief_couplings": [{"pair": "Mn1–Mn3", "distance_Å": 3.16, "neighbours": 1, "spins": "opposed", "J_meV": -36.3}, {"pair": "Mn1–Mn3", "distance_Å": 3.74, "neighbours": 1, "spins": "parallel", "J_meV": 7.4}, {"pair": "Mn1–Mn3", "distance_Å": 5.77, "neighbours": 1, "spins": "opposed", "J_meV": -4.1}, {"pair": "Mn1–Mn3", "distance_Å": 8.16, "neighbours": 1, "spins": "parallel", "J_meV": 2.8}, {"pair": "Mn1–Mn3", "distance_Å": 10.01, "neighbours": 1, "spins": "parallel", "J_meV": -3.4}, {"pair": "Mn2–Mn3", "distance_Å": 3.27, "neighbours": 1, "spins": "opposed", "J_meV": -24.6}, {"pair": "Mn2–Mn3", "distance_Å": 3.45, "neighbours": 1, "spins": "parallel", "J_meV": 0.5}, {"pair": "Mn1–Mn2", "distance_Å": 3.39, "neighbours": 1, "spins": "parallel", "J_meV": 2.3}, {"pair": "Mn1–Mn2", "distance_Å": 3.48, "neighbours": 1, "spins": "parallel", "J_meV": 6.6}]}, "structure": {"cell": {"a": 5.893, "b": 6.864, "c": 6.509, "alpha": 106.5, "beta": 114.46, "gamma": 91.04}, "sites": [["Mn", "1a", 0, 0, 0], ["Mn", "1a", 0.0326, 0.5088, 0.0072], ["Mn", "1a", 0.5422, 0.7339, 0.9796], ["Ge", "1a", 0.5296, 0.2664, 0.9538], ["S", "1a", 0.0935, 0.1922, 0.7883], ["S", "1a", 0.1045, 0.7062, 0.7965], ["S", "1a", 0.4721, 0.5678, 0.2245], ["S", "1a", 0.5545, 0.9328, 0.7528], ["S", "1a", 0.6017, 0.4218, 0.7224], ["S", "1a", 0.978, 0.8195, 0.2439], ["S", "1a", 0.9555, 0.316, 0.2356]], "relaxed_in": "r²SCAN+rVV10", "starting_structure": "a calculated one from the Alexandria database"}, "ground_state": {"method": "r²SCAN+rVV10", "program": "dft", "energy_above_hull_meV_per_atom": 109, "magnetic_order": "antiferromagnetic"}, "notes_on_the_results": {"notes": ["In this calculation it is an insulator. The moments on S4 (0.11 μB) and S5 (0.11 μB) count as induced, and not as spins. Induced moments are by Hirshfeld's partitioning.", "All of one atom's couplings add up to: Mn1 +56.1, Mn2 +39.4, Mn3 +79.5 meV. In such a sum each counts as positive where it favours this order. The model fades them out between 7 and 14 Å, and each sum is of the faded ones, though the chief couplings are given whole. In the model, parallel spins lie 48 meV per spin above this order, with the structure held.", "In the model this order is stable against every small turn, so no spiral, canting or other order lies lower.", "The response is on a k-mesh of 75 points, with a smearing of 0.05 eV.", "With the same couplings, quantum spins that all had one S would have mean-field and Curie–Weiss temperatures (S + 1)/S times as large as these classical ones. But the model's moments differ in size, and if the real spins do too, no such factor holds.", "For Cr, Mn, Fe and Ni, r²SCAN's couplings are usually too strong (judging by Alaei et al., arXiv:2504.15764). Classical spins order too low, which partly hides that in the temperature."]}, "run_times": {"this_property": ["r²SCAN single point (22 atoms, 32 k-points, spin-polarised, light settings): 11 s on 16 vCPUs (AMD EPYC).", "r²SCAN single point with exchange couplings (22 atoms, 75 k-points, spin-polarised): 56 min on 16 vCPUs (Intel Xeon).", "UppASD, classical Heisenberg Monte Carlo temperature scan with the model's ground state and spin waves (6 spins and 476 couplings per cell, supercells of some thousands of spins): 2.6 min on 2 vCPUs (AMD EPYC).", "Together these used 15 vCPU-hours."]}}